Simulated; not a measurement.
{"formula": "Ti3IrSe6", "space_group": "R-3", "property": "electric field gradients and quadrupole couplings", "method": {"name": "r²SCAN", "program": "dft", "known_error": "These runs use's own PAW data, which differ from the ground state's."}, "notes": ["The gradients are for atoms at rest. Vzz is the tensor's principal value of largest size. A coupling is the size of eQVzz/h, for the isotope's tabulated quadrupole moment Q (Stone, IAEA, INDC(NDS)-0833, 2021). A site's number counts its element's sites in the structure's order.", "Spin–orbit coupling is left out, which can move the gradients at and beside Ir. In our tests it moved some heavy elements' by next to nothing, and Bi's in Bi₂Se₃ by over half."], "caution": "Some of these results are doubtful; see the notes after them.", "values": {"sites": {"Ti1": {"Vzz_1e21_V_per_m2": -1.23, "asymmetry": 0.0, "isotope": "49Ti", "quadrupole_coupling_size_MHz": 7.37, "highest_NQR_line_MHz": 1.58}, "Ti2": {"Vzz_1e21_V_per_m2": -2.17, "asymmetry": 0.0, "isotope": "49Ti", "quadrupole_coupling_size_MHz": 13.0, "highest_NQR_line_MHz": 2.78}, "Ir": {"Vzz_1e21_V_per_m2": -0.3, "asymmetry": 0.0, "Vzz_axis": "along c", "isotope": "191Ir", "quadrupole_coupling_size_MHz": 5.99, "highest_NQR_line_MHz": 3.0}, "Se": {"Vzz_1e21_V_per_m2": 15.9, "asymmetry": 0.19}}}, "structure": {"cell": {"a": 6.175, "c": 17.912}, "sites": [["Ti", "3a", 0, 0, 0], ["Ti", "6c", 0, 0, 0.3323], ["Ir", "3b", 0, 0, 0.5], ["Se", "18f", 0.0016, 0.3365, 0.5807]], "relaxed_in": "r²SCAN", "starting_structure": "a calculated one from the Open Quantum Materials Database"}, "ground_state": {"method": "r²SCAN", "program": "dft", "energy_above_hull_meV_per_atom": 96, "magnetic_order": "none", "kind_of_order_is_decided_in_this_method": false}, "notes_on_the_results": {"notes": ["At Ir, a coarser mesh of k-points changes the gradient by 12%.", "By Löwdin's projections in the DFT code, Ir's d orbitals hold 8.01 electrons, and dxy + dx²−y² − (dxz + dyz)/2 − dz² is +0.09, with z along the axis of Vzz. These counts move charge from anions to cations, so they compare only between sites with like neighbours, and to about 0.03 electron. A positive imbalance makes Vzz more positive, but uneven p orbitals, which aren't counted, often outweigh it.", "The gradient at Ir is less sure than the known error says.", "At Ti1, Ti2 and Se, a coarser mesh of k-points may change the gradient by up to a quarter, or by 0.04 × 10²¹ V/m² where it is small."]}, "run_times": {"this_property": ["r²SCAN single point with electric field gradients (10 atoms, 13×13×13 k-mesh): 71 s on 16 vCPUs (Intel Xeon).", "r²SCAN single point with electric field gradients on a coarser k-mesh as a check (10 atoms, 11×11×11 k-mesh): 99 s on 4 vCPUs (Intel Xeon).", "r²SCAN single point (10 atoms, 8×8×8 k-mesh): 14 s on 16 vCPUs (Intel Xeon).", "Together these used 29 vCPU-minutes."]}}